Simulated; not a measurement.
{"formula": "(NH4)2Mg(SO4)2·6H2O", "space_group": "P2_1/c", "property": "Bader charges", "method": {"name": "r²SCAN+rVV10, with Bader's analysis of the density", "program": "our DFT code", "known_error": "In our tests on over 100 crystals, our DFT code's and VASP's mean charges of an element differed by 0.01 e in the median, and by about 0.3 e at most, in perchlorates, where our DFT code's match a calculation with all the electrons."}, "notes": ["Sites are numbered by element in the order of the structure's list, and are given only where an element's atoms differ by 0.05 e or more.", "A Bader charge is not an oxidation state: in a salt it's usually smaller, and in an alloy it also counts how the atoms share the space.", "Our own script averages the atoms' charges, and gives any maximum of the density on a bond between two like atoms of a non-metal or metalloid to those atoms.", "The remaining notes are on the crystal's structure and ground state.", "In a crystal of molecules, the gap in r²SCAN+rVV10 was typically 35 to 45% narrower than by G₀W₀ in our tests."], "structure": {"cell": {"a": 5.956, "b": 12.657, "c": 9.328, "beta": 107.76}, "sites": [["N", "4e", 0.3891, 0.1382, 0.6386], ["H", "4e", 0.0304, 0.1815, 0.8618], ["H", "4e", 0.0359, 0.5971, 0.7663], ["H", "4e", 0.1055, 0.1296, 0.2444], ["H", "4e", 0.2437, 0.16, 0.5508], ["H", "4e", 0.3391, 0.0945, 0.2117], ["H", "4e", 0.3339, 0.6452, 0.538], ["H", "4e", 0.3519, 0.5629, 0.4179], ["H", "4e", 0.3545, 0.0679, 0.6838], ["H", "4e", 0.4342, 0.1955, 0.7206], ["H", "4e", 0.5295, 0.1252, 0.5982], ["Mg", "2a", 0, 0, 0], ["S", "4e", 0.2416, 0.6419, 0.0992], ["O", "4e", 0.047, 0.1066, 0.8409], ["O", "4e", 0.0138, 0.6815, 0.1134], ["O", "4e", 0.1701, 0.1067, 0.165], ["O", "4e", 0.2021, 0.5837, 0.9566], ["O", "4e", 0.3135, 0.5699, 0.5119], ["O", "4e", 0.3534, 0.5701, 0.2274], ["O", "4e", 0.4046, 0.7314, 0.1049]], "relaxed_in": "r²SCAN+rVV10", "starting_structure": "a measured one from the Crystallography Open Database"}, "values": {"mean_charges_e": {"N": -1.2, "H": 0.59, "Mg": 1.78, "S": 4.07, "O": -1.38}, "charges_of_unlike_sites_e": {"H1": 0.64, "H2": 0.64, "H3": 0.64, "H4": 0.51, "H5": 0.64, "H6": 0.64, "H7": 0.64, "H8": 0.52, "H9": 0.51, "H10": 0.5, "O1": -1.3, "O2": -1.42, "O3": -1.31, "O4": -1.43, "O5": -1.31, "O6": -1.43, "O7": -1.43}, "mean_basin_volumes_Å3": {"N": 16.3, "H": 2.0, "Mg": 4.6, "S": 3.6, "O": 17.5}}, "ground_state": {"method": "r²SCAN+rVV10", "program": "our DFT code", "energy_above_hull_meV_per_atom": 0, "magnetic_order": "none"}, "notes_on_the_results": {"notes": ["The remaining notes are on the crystal's structure and ground state.", "Its volume ends 5% smaller than in the measured structure from which it began. The calculation leaves out thermal and zero-point expansion."]}, "run_times": {"this_property": ["Our DFT code, r²SCAN+rVV10 single point with Bader charges (78 atoms, 60 k-points): 34 s on 16 vCPUs (AMD EPYC)."]}}